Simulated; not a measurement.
{"material": "amorphous SiO₂/largely crystalline HfO₂ with an oxide layer of 75% Sc and 25% Nb", "family": "dipole layers between amorphous silica and largely crystalline hafnia", "design": {"dopant": "Sc", "codopant": "Nb", "share": 25}, "added_cations_1e14_per_cm2": {"Nb": 1.81, "Sc": 5.44}, "method": "Learned potentials made this structure. NEP89 quenched the two films, and PET-MAD relaxed them, and then, with every mass set to 25 u, melted the middle of the stack at 5000 K, held it at 3200 K for 4.5 ps, cooled it to 1400 K in 9 ps and then to 100 K, and relaxed it. r²SCAN at 500 eV (PAW, Γ point, dipole correction) then relaxed it for up to 12 steps, towards 0.12 eV/Å. Atoms tagged 0 stayed where the potentials put them, and those tagged 2 moved as one body. The undoped stacks' and crystalline oxides' values were calculated beforehand in the DFT code, with the same PAW files. A threshold shift is the vacuum step of a blank, which is the same stack with a layer of HfO₂, less this stack's.", "check_against_measurements": "This method missed its check: for six elements, differences between mean shifts were 0.32 V off, where 0.25 was allowed and predicting no change gives 0.44. That supports a large change's direction, and not its size. The other quantities are unchecked. No measured shift was compared for Nb. Measured with Sc alone, in other stacks: −0.05 V for a whole film of its oxide, with fixed charge taken out (Adachi et al., ECS Transactions 11(4), 157, 2007).", "limits": "There is no silicon channel, gate metal or fixed charge, and the layer was put at the interface by hand. The potentials have no explicit long-range electrostatics. PET-MAD's energies favour large dipoles more than r²SCAN's do, so it probably exaggerates differences between layers. The slab's free faces can set its gap. The melt's height is fixed by an assumed volume for each oxide, which the added thickness mostly repeats.", "note": "This is one small glass. Its step scatters from glass to glass by 0.6 to 1.2 V, depending on the layer, so only the mean of many is a prediction. A state's shares are as the DFT code divides it among the atoms, and another division would give other shares.", "zero_of_the_shifts": "The blank only adds HfO₂ to HfO₂, which should shift nothing, yet its vacuum step lies 0.26 ± 0.05 V from that of the stack with no layer, for an unknown cause. So the zero of these shifts is unsure by about that much, and those from the blank were mostly more negative than the measured ones. This layer's mean shift is negative from the blank and positive from the stack with no layer, so the calculation doesn't show which way it moves a threshold.", "threshold_shift_of_all_cells_V": {"mean": -0.209, "standard_error": 0.058, "cells": 128, "mean_from_the_stack_with_no_layer": 0.055}, "r2SCAN": {"vacuum_step_hafnia_less_silica_eV": -1.664, "slab_gap_eV": 3.814, "highest_filled_state_shares": {"O": 0.95, "Si": 0.03, "Hf": 0.0, "Sc": 0.02, "Nb": 0.0}, "lowest_empty_state_shares": {"O": 0.31, "Si": 0.0, "Hf": 0.06, "Sc": 0.08, "Nb": 0.55}, "threshold_shift_V": 0.609, "largest_force_left_eV_per_angstrom": 0.483, "dopants": {"Nb": {"effective_coordination_number": 4.33, "oxygen_bond_angstrom": 1.897, "share_of_its_oxygens_on_Si": 0.11, "share_of_its_oxygens_on_Hf": 0.44}, "Sc": {"effective_coordination_number": 4.9, "oxygen_bond_angstrom": 2.073, "share_of_its_oxygens_on_Si": 0.45, "share_of_its_oxygens_on_Hf": 0.35}}, "Si_O_Si_bridges": 42, "oxygens_on_one_Si": 12, "O_O_bonds": 0}, "structure_from_the_learned_potentials": {"cell_angstrom": [10.5, 10.5, 29.0], "elements": "O Si O O O Si Si Si Si O O Si O O Si O O Si O O O Si O O O O O Si Si Si O O O O O Si O Si O Si O O O Si Si O O O Si Si O O Si O Si O O O O O O Si O O Si O O O O O O Si Hf O O Hf O Hf O Hf O O Hf O Hf O O O O O Hf Hf Hf O O Hf O O O Hf O Hf O Hf O O O O Hf Hf Hf Hf O Hf O O O Hf O O O O O Hf O Hf O O O O Hf O O O O Hf O O O O O Hf O O Sc Sc Nb O Sc O O Sc Sc Nb O Sc O O O O O O O O O O", "tags": "0001011010000111101011011110001101000101110000011001111010000110010101112222112111222211111122212211222211112211122221122121221111122111212222111111111111111111111111", "positions_angstrom": [[9.705, 2.914, 5.288], [5.353, 4.503, 6.699], [2.316, 9.972, 5.812], [6.057, 3.679, 10.621], [0.91, 6.389, 7.628], [9.914, 6.653, 11.591], [4.313, 7.597, 16.728], [0.956, 6.766, 6.029], [2.494, 5.399, 14.666], [6.154, 0.969, 7.894], [7.594, 1.298, 5.726], [10.492, 2.656, 8.438], [0.578, 3.699, 7.343], [8.048, 8.619, 10.39], [4.894, 2.596, 11.019], [2.038, 7.324, 10.052], [1.767, 9.928, 10.382], [9.18, 1.547, 6.064], [5.301, 9.991, 10.033], [6.654, 5.392, 6.319], [1.359, 2.987, 11.5], [1.766, 8.469, 11.122], [1.204, 1.643, 8.816], [9.382, 10.057, 12.556], [9.233, 6.43, 10.139], [2.841, 7.792, 16.164], [0.35, 5.31, 11.716], [7.882, 5.614, 7.325], [3.874, 9.891, 6.349], [2.011, 6.292, 8.814], [8.763, 3.953, 14.928], [6.544, 6.283, 10.044], [5.508, 2.968, 6.182], [6.009, 10.313, 16.476], [10.183, 0.298, 5.715], [0.75, 9.684, 6.278], [4.953, 0.424, 5.646], [7.884, 7.19, 9.638], [9.308, 1.839, 7.663], [2.452, 2.959, 12.696], [9.817, 0.054, 9.94], [3.826, 3.383, 11.921], [0.666, 5.363, 5.206], [6.073, 1.426, 6.328], [3.725, 6.947, 6.511], [9.153, 5.271, 6.48], [5.13, 4.514, 8.32], [1.871, 4.854, 9.563], [0.797, 4.194, 10.614], [10.303, 4.247, 6.021], [4.221, 5.457, 6.054], [10.095, 3.52, 9.745], [0.788, 0.098, 9.262], [5.315, 1.337, 11.967], [6.322, 4.748, 9.442], [3.804, 10.355, 7.913], [0.3, 8.018, 11.67], [2.442, 7.147, 5.575], [4.506, 8.368, 6.274], [0.769, 9.697, 7.911], [0.193, 8.203, 5.812], [5.994, 10.441, 11.439], [5.82, 9.364, 12.641], [7.91, 7.113, 7.975], [4.909, 0.551, 8.863], [3.687, 6.203, 13.922], [7.689, 4.542, 8.546], [4.379, 1.897, 9.628], [3.37, 6.848, 8.108], [2.806, 8.636, 12.377], [8.932, 6.594, 12.849], [8.786, 9.991, 11.065], [0.861, 6.524, 23.356], [0.853, 2.522, 21.787], [0.861, 5.047, 21.972], [4.359, 1.27, 23.368], [9.694, 1.135, 19.928], [2.61, 10.198, 18.578], [2.611, 5.374, 23.788], [0.894, 2.281, 19.683], [7.902, 0.588, 18.251], [6.693, 1.663, 14.636], [6.108, 3.934, 22.262], [6.111, 0.122, 23.794], [0.857, 1.267, 23.367], [7.857, 10.301, 21.973], [7.61, 9.311, 14.636], [2.552, 3.639, 20.138], [2.661, 8.884, 20.129], [9.607, 6.347, 19.895], [5.995, 4.764, 18.212], [4.328, 2.268, 19.688], [7.86, 6.523, 23.358], [4.356, 7.771, 21.78], [0.859, 10.302, 21.966], [9.65, 4.86, 18.454], [2.608, 2.564, 23.742], [7.854, 2.524, 21.782], [1.05, 8.786, 18.1], [9.747, 10.163, 18.322], [6.112, 7.813, 23.735], [7.858, 1.272, 23.366], [4.36, 10.298, 21.979], [2.609, 3.932, 22.266], [9.595, 3.69, 20.129], [6.125, 1.165, 19.926], [2.586, 1.104, 20.027], [6.008, 6.293, 19.885], [6.109, 9.185, 22.263], [9.608, 9.188, 22.252], [6.09, 10.175, 18.519], [2.504, 4.844, 18.143], [4.292, 0.772, 18.236], [4.36, 6.518, 23.363], [2.603, 7.816, 23.733], [9.602, 2.568, 23.744], [7.855, 7.773, 21.773], [0.846, 7.456, 19.619], [4.539, 6.28, 17.747], [9.61, 5.378, 23.786], [4.358, 5.047, 21.972], [0.867, 3.639, 18.149], [9.61, 7.819, 23.723], [4.379, 7.442, 19.729], [4.356, 2.52, 21.783], [2.608, 9.184, 22.258], [8.574, 3.136, 17.842], [0.955, 0.805, 18.113], [9.599, 8.881, 19.934], [6.402, 3.626, 16.658], [7.769, 7.318, 19.681], [9.61, 0.124, 23.784], [6.109, 5.372, 23.786], [9.256, 6.737, 15.792], [0.877, 9.41, 14.794], [7.962, 2.164, 19.636], [2.604, 0.122, 23.787], [6.0, 8.885, 20.159], [7.859, 5.051, 21.97], [0.861, 7.773, 21.769], [6.106, 2.564, 23.737], [9.607, 3.936, 22.267], [6.278, 3.639, 19.903], [2.639, 6.354, 19.622], [4.444, 7.945, 13.598], [0.718, 7.811, 16.144], [7.944, 2.684, 15.9], [0.71, 6.181, 17.916], [2.365, 10.155, 13.759], [7.484, 0.454, 11.1], [9.163, 1.275, 15.679], [7.786, 7.979, 16.188], [9.744, 5.599, 14.306], [6.062, 10.42, 14.689], [7.374, 8.466, 18.1], [9.512, 10.15, 14.554], [2.101, 4.072, 13.804], [9.463, 9.168, 16.56], [4.364, 8.715, 18.033], [4.208, 3.695, 18.275], [2.75, 4.913, 16.188], [4.171, 9.816, 14.518], [2.404, 1.505, 13.343], [5.538, 7.671, 15.658], [1.099, 6.278, 14.695], [7.822, 5.798, 18.131]]}, "structure_after_r2SCAN": {"cell_angstrom": [10.5, 10.5, 29.0], "elements": "O Si O O O Si Si Si Si O O Si O O Si O O Si O O O Si O O O O O Si Si Si O O O O O Si O Si O Si O O O Si Si O O O Si Si O O Si O Si O O O O O O Si O O Si O O O O O O Si Hf O O Hf O Hf O Hf O O Hf O Hf O O O O O Hf Hf Hf O O Hf O O O Hf O Hf O Hf O O O O Hf Hf Hf Hf O Hf O O O Hf O O O O O Hf O Hf O O O O Hf O O O O Hf O O O O O Hf O O Sc Sc Nb O Sc O O Sc Sc Nb O Sc O O O O O O O O O O", "tags": "0001011010000111101011011110001101000101110000011001111010000110010101112222112111222211111122212211222211112211122221122121221111122111212222111111111111111111111111", "positions_angstrom": [[9.705, 2.914, 5.288], [5.353, 4.503, 6.699], [2.316, 9.972, 5.812], [6.067, 3.656, 10.622], [0.91, 6.389, 7.628], [9.909, 6.684, 11.64], [4.506, 7.705, 16.389], [0.956, 6.766, 6.029], [2.644, 5.471, 14.364], [6.154, 0.969, 7.894], [7.594, 1.298, 5.726], [10.492, 2.656, 8.438], [0.578, 3.699, 7.343], [8.023, 8.652, 10.313], [4.914, 2.565, 11.026], [1.989, 7.344, 10.023], [1.741, 9.948, 10.389], [9.18, 1.547, 6.064], [5.278, 9.945, 9.983], [6.654, 5.392, 6.319], [1.352, 2.971, 11.426], [1.77, 8.48, 11.11], [1.204, 1.643, 8.816], [9.364, 10.095, 12.42], [9.176, 6.444, 10.22], [3.169, 7.892, 15.538], [0.315, 5.3, 11.714], [7.882, 5.614, 7.325], [3.874, 9.891, 6.349], [2.011, 6.292, 8.814], [9.141, 3.62, 14.588], [6.529, 6.274, 10.026], [5.508, 2.968, 6.182], [6.177, 10.539, 16.162], [10.183, 0.298, 5.715], [0.75, 9.684, 6.278], [4.953, 0.424, 5.646], [7.859, 7.194, 9.627], [9.308, 1.839, 7.663], [2.424, 2.96, 12.63], [9.796, 0.092, 9.847], [3.838, 3.345, 11.924], [0.666, 5.363, 5.206], [6.073, 1.426, 6.328], [3.725, 6.947, 6.511], [9.153, 5.271, 6.48], [5.13, 4.514, 8.32], [1.862, 4.866, 9.575], [0.772, 4.203, 10.59], [10.303, 4.247, 6.021], [4.221, 5.457, 6.054], [10.069, 3.533, 9.728], [0.791, 0.106, 9.243], [5.323, 1.269, 11.948], [6.32, 4.733, 9.439], [3.804, 10.355, 7.913], [0.313, 8.031, 11.683], [2.442, 7.147, 5.575], [4.506, 8.368, 6.274], [0.769, 9.697, 7.911], [0.193, 8.203, 5.812], [6.015, 10.4, 11.347], [5.965, 9.254, 12.487], [7.91, 7.113, 7.975], [4.909, 0.551, 8.863], [3.875, 6.063, 13.499], [7.689, 4.542, 8.546], [4.376, 1.881, 9.642], [3.37, 6.848, 8.108], [2.86, 8.646, 12.312], [9.055, 6.592, 12.995], [8.754, 10.032, 10.942], [0.998, 6.704, 22.938], [0.989, 2.702, 21.37], [0.997, 5.227, 21.554], [4.496, 1.45, 22.95], [9.866, 1.292, 19.469], [2.733, 10.401, 18.194], [2.747, 5.554, 23.37], [0.982, 2.503, 19.242], [8.004, 0.697, 17.99], [7.21, 1.477, 14.235], [6.245, 4.113, 21.844], [6.247, 0.302, 23.377], [0.994, 1.447, 22.95], [7.993, 10.481, 21.556], [7.778, 9.153, 14.504], [2.69, 3.832, 19.708], [2.788, 9.079, 19.734], [9.718, 6.53, 19.331], [6.136, 4.845, 17.8], [4.454, 2.399, 19.291], [7.996, 6.703, 22.941], [4.492, 7.951, 21.363], [0.996, 10.482, 21.549], [9.791, 5.125, 17.842], [2.744, 2.744, 23.325], [7.991, 2.703, 21.365], [1.282, 8.982, 17.643], [9.887, 10.426, 17.721], [6.248, 7.993, 23.318], [7.995, 1.452, 22.949], [4.496, 10.478, 21.562], [2.746, 4.112, 21.849], [9.742, 3.901, 19.683], [6.226, 1.339, 19.568], [2.692, 1.31, 19.639], [6.138, 6.428, 19.505], [6.245, 9.365, 21.846], [9.745, 9.368, 21.835], [6.205, 10.322, 18.169], [2.681, 5.027, 17.849], [4.42, 0.914, 17.855], [4.496, 6.698, 22.945], [2.739, 7.996, 23.316], [9.738, 2.748, 23.326], [7.991, 7.953, 21.356], [0.96, 7.708, 19.205], [4.642, 6.385, 17.4], [9.747, 5.558, 23.368], [4.495, 5.227, 21.555], [0.997, 3.872, 17.711], [9.746, 7.998, 23.306], [4.517, 7.578, 19.351], [4.492, 2.699, 21.365], [2.744, 9.364, 21.841], [8.735, 3.279, 17.488], [1.126, 1.031, 17.669], [9.755, 9.063, 19.45], [6.652, 3.639, 16.23], [7.873, 7.507, 19.262], [9.747, 0.304, 23.366], [6.246, 5.552, 23.369], [9.58, 6.217, 15.85], [0.965, 9.478, 14.585], [8.123, 2.329, 19.268], [2.741, 0.301, 23.369], [6.153, 9.022, 19.77], [7.995, 5.23, 21.553], [0.998, 7.952, 21.352], [6.242, 2.744, 23.32], [9.744, 4.115, 21.849], [6.438, 3.806, 19.487], [2.788, 6.537, 19.32], [4.482, 7.896, 13.503], [0.907, 7.806, 15.859], [8.121, 2.576, 15.61], [1.009, 6.408, 17.552], [2.534, 10.195, 13.682], [7.46, 0.503, 10.96], [9.4, 1.071, 15.905], [8.023, 7.654, 15.972], [10.105, 5.353, 14.114], [6.312, 10.332, 14.406], [7.414, 8.576, 17.658], [9.594, 10.128, 14.381], [1.99, 4.131, 13.662], [9.633, 8.886, 16.262], [4.471, 8.834, 17.63], [4.373, 3.81, 17.857], [2.933, 5.046, 15.875], [4.385, 9.932, 14.311], [2.371, 1.548, 13.338], [5.755, 7.688, 15.351], [1.306, 6.433, 14.338], [7.839, 6.014, 17.646]]}, "run_times": ["melt and quench of 2 cells with the learned potential PET-MAD, 64 runs (166 atoms): 2,977 to 4,756 s each on 4 vCPUs (AMD EPYC, Intel Xeon).", "r²SCAN relaxation, 128 runs (166 atoms): 106 to 1,069 s each on 16 vCPUs (AMD EPYC, Intel Xeon).", "HSE06 single point, 4 runs (166 atoms): 467 to 502 s each on 16 vCPUs (AMD EPYC)."]}